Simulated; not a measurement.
{"formula": "CaCoSn2", "space_group": "Cmcm", "property": "magnetic ground state among collinear orders", "method": {"name": "r²SCAN", "program": "dft", "known_error": "On metals of V to Ni other than oxides and halides in our tests, it told rightly whether a magnet has a net moment or is an antiferromagnet in 82 of 96, made strong magnets' net moments 14% too large on average, and gave moments to 13 of 22 that have no magnetic order. Its competing phases and elements may have used any of our builds. Put on one zero, their energies agreed within 0.13 meV per atom in nine of ten, but about one magnetic run in fifty ended in another state."}, "notes": ["The moments are spins alone, and a site's is that within a sphere whose radius is about 0.4 of its atom's shortest bond.", "The values with spin–orbit coupling rest on a further run, with no atom moved and the spins started along c. All the others leave it out.", "r²SCAN puts the magnetic metals Cr, Fe and Co too low in energy beside many of their compounds, so one that has been made can seem unstable, most of all where that element is among its competing phases.", "Plain r²SCAN's moments in the antiferromagnetic metals that we tested were about right where the measured ones are large, but 1 to 2 μB too high where those are about 2 μB or less. Plain r²SCAN also gives moments, small or large, to many metals that have no magnetic order."], "caution": "Some of these results are doubtful; see the notes after them.", "values": {"magnetic_order": "antiferromagnetic", "kind_of_order_is_decided_in_this_method": true, "net_moment_μB_per_formula_unit": 0.0, "site_moments_μB": {"Co": [0.71, -0.71]}, "with_spin_orbit": {"sizes_of_spin_moments_μB": {"Co": 0.66}}, "without_it_on_the_same_k_points": {"sizes_of_spin_moments_μB": {"Co": 0.66}}, "list_of_orders": [{"order": "the ground state's order (spins opposed in none of the Co–Co pairs at 4.20 Å, none at 4.29 Å, all at 5.89 Å and all at 5.94 Å)", "energy_meV_per_magnetic_atom": -3.7}, {"order": "spins opposed in all of the Co–Co pairs at 4.20 Å, half at 4.29 Å, half at 5.89 Å and none at 5.94 Å (0.5 μB on Co)", "energy_meV_per_magnetic_atom": -1.9}, {"order": "spins opposed in none of the Co–Co pairs at 4.20 Å, half at 4.29 Å, all at 5.89 Å and half at 5.94 Å (0.4 μB on Co)", "energy_meV_per_magnetic_atom": -0.8}, {"order": "spins opposed in all of the Co–Co pairs at 4.20 Å, half at 4.29 Å, half at 5.89 Å and all at 5.94 Å (0.3 μB on Co)", "energy_meV_per_magnetic_atom": -0.8}, {"order": "no moments", "energy_meV_per_magnetic_atom": 0}]}, "structure": {"cell": {"a": 4.197, "b": 11.048, "c": 7.338}, "sites": [["Ca", "4c", 0, 0.0615, 0.25], ["Co", "4c", 0, 0.7871, 0.25], ["Sn", "8f", 0, 0.3491, 0.049]], "relaxed_in": "r²SCAN", "starting_structure": "a calculated one from the Alexandria database"}, "ground_state": {"method": "r²SCAN", "program": "dft", "energy_above_hull_meV_per_atom": 105}, "notes_on_the_results": {"notes": ["By their coarse meshes of k-points, the list's energies can be several meV off.", "Spins are parallel out to 4.31 Å, and opposed in all of the Co–Co pairs at 5.91 Å and in all at 5.97 Å. The spins form alternating (101) layers, 1.8 Å apart. Only some starts reach its moments, and DFT often gives such a metal moments that the real one lacks, so this one's may not be real.", "This is the lowest state found from 12 collinear starts. The list's distances and energies, per Co, are from rougher runs with fewer k-points, on the structure relaxed from parallel spins. With the two compared states relaxed and with the full k-points, this state lies 8.5 meV per Co below the state without moments."]}}